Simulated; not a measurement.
{"formula": "Ag2InGa2", "space_group": "C2/m", "property": "electric field gradients and quadrupole couplings", "method": {"name": "r²SCAN", "program": "dft", "known_error": "In our tests on 74 crystals, 83 quadrupole couplings of various elements lay typically 10% from the measured ones, and within 25% four times in five, though small ones can be far off."}, "notes": ["The gradients are for atoms at rest. Vzz is the tensor's principal value of largest size. A coupling is the size of eQVzz/h, for the isotope's tabulated quadrupole moment Q (Stone, IAEA, INDC(NDS)-0833, 2021).", "Spin–orbit coupling is left out, which can move the gradients at and beside In. In our tests it moved some heavy elements' by next to nothing, and Bi's in Bi₂Se₃ by over half."], "caution": "Some of these results are doubtful; see the notes after them.", "structure": {"cell": {"a": 5.669, "b": 7.39, "c": 5.079, "beta": 106.44}, "sites": [["Ag", "4g", 0, 0.1964, 0], ["In", "2c", 0, 0, 0.5], ["Ga", "4i", 0.4187, 0, 0.2389]], "relaxed_in": "r²SCAN", "starting_structure": "a calculated one from the Alexandria database"}, "values": {"sites": {"Ag": {"Vzz_1e21_V_per_m2": 5.93, "asymmetry": 0.41}, "In": {"Vzz_1e21_V_per_m2": -16.8, "asymmetry": 0.25, "isotope": "115In", "quadrupole_coupling_size_MHz": 314, "highest_NQR_line_MHz": 52.0}, "Ga": {"Vzz_1e21_V_per_m2": 4.06, "asymmetry": 0.6, "Vzz_axis": "at 84° to its shortest bond (to Ga)", "isotope": "69Ga", "quadrupole_coupling_size_MHz": 16.8, "highest_NQR_line_MHz": 8.89}}}, "ground_state": {"method": "r²SCAN", "program": "dft", "energy_above_hull_meV_per_atom": 92, "magnetic_order": "none"}, "notes_on_the_results": {"notes": ["By Löwdin's projections, Ga's p orbital along the axis of Vzz holds 0.69 electrons, and the two across it 0.78 each on average. These counts move charge from anions to cations, so they compare only between sites with like neighbours, and to about 0.03 electron. In our tests an imbalance of under 0.2 electron followed the gradient poorly.", "At Ag and In, a coarser mesh of k-points may change the gradient by up to a quarter, or by 0.04 × 10²¹ V/m² where it is small.", "The remaining notes are on the crystal's structure and ground state.", "Another structure of this formula, one built by analogy with a form of Au₂InGa₂, in space group P6_3/mmc, lies 12 meV per atom below the crystal."]}, "run_times": {"this_property": ["r²SCAN single point with electric field gradients, 2 runs (5 atoms): 12 s (2,000 k-points) and 22 s (4,032 k-points) on 16 vCPUs (AMD EPYC).", "r²SCAN single point (5 atoms, 864 k-points): 27 s on 4 vCPUs (AMD EPYC).", "Together these used 11 vCPU-minutes."]}}